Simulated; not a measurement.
{"formula": "LaAg(SeO4)2", "space_group": "P-1", "property": "surface energy and band edges", "of": {"face": "(0 1 -1)", "termination": "O, with half a plane of O at 0.68 Å, LaSe at 1.20 Å and O at 1.84 Å beneath it as cut"}, "method": {"name": "r²SCAN on a slab, with HSE06 for the band edges that are marked so", "program": "dft", "known_error": "In our tests on ten faces, ionisation energies were on average 0.4 eV off in HSE06 and 0.8 in r²SCAN, and up to 1.1 and 1.7 too low (MgO), and seven faces' affinities 0.3 and 0.4 eV off on average, and up to 0.9 and 1.2; the surface energy is untested."}, "notes": ["The cut isn't flat, but goes round some atoms.", "The cut breaks 5.4 Ag–O (2.50 to 2.52 Å) and 5.4 La–O (2.48 to 2.51 Å) bonds per nm², for the two new faces together.", "The slab is bare and stoichiometric. A learned potential (PET-OMat) chose its cut and starting positions, from which r²SCAN relaxed it, with its middle held. A reconstruction may have been missed.", "The remaining notes are on the crystal's structure and ground state.", "r²SCAN puts Cu's and Ag's filled d levels too high, so such a compound's gap is typically 0.8 to 1.5 eV too narrow, and can close."], "structure": {"cell": {"a": 6.705, "b": 7.208, "c": 7.426, "alpha": 81.69, "beta": 82.12, "gamma": 89.16}, "sites": [["Ag", "2i", 0.0679, 0.1867, 0.2106], ["La", "2i", 0.3552, 0.6953, 0.304], ["Se", "2i", 0.1344, 0.3143, 0.715], ["Se", "2i", 0.4303, 0.7863, 0.7906], ["O", "2i", 0.0012, 0.8509, 0.345], ["O", "2i", 0.0325, 0.5183, 0.2562], ["O", "2i", 0.255, 0.241, 0.8897], ["O", "2i", 0.2833, 0.8052, 0.9831], ["O", "2i", 0.2867, 0.7879, 0.6271], ["O", "2i", 0.3209, 0.3883, 0.5492], ["O", "2i", 0.4061, 0.0394, 0.264], ["O", "2i", 0.4412, 0.4077, 0.1812]], "relaxed_in": "r²SCAN", "starting_structure": "a guess, made by putting other elements into another crystal's structure, and relaxing or resizing it with learned potentials", "slab": {"atoms": 120, "thickness_A": 23.8, "surface_cell": {"a": 6.7, "b": 11.07, "gamma": 95.8}}}, "values": {"surface_energy_J_per_m2": 0.42, "ionisation_energy_eV": 6.59, "electron_affinity_eV": 3.72, "ionisation_energy_hse06_eV": 7.57, "electron_affinity_hse06_eV": 3.28, "gap_at_face_eV": 2.88, "tensile_surface_stress_averaged_over_directions_N_per_m": 0.9, "outer_atoms_move_out_from_slab_middle_A": {"O": -0.01}}, "ground_state": {"method": "r²SCAN", "program": "dft", "energy_above_hull_meV_per_atom": 0, "magnetic_order": "none"}, "run_times": {"this_property": ["The learned potential PET-OMat, first guess at the structure, which DFT may not use (24 atoms): 11 s on 4 vCPUs (AMD EPYC).", "The learned potential PET-OMat, screening and relaxations of candidate slabs, 3 runs (at most 128 atoms): from 4.1 min (1 face) to 16 min (14 faces) on 16 vCPUs (AMD EPYC), summing to 25 min.", "r²SCAN relaxation in a fixed cell, 8 runs (cell with vacuum): from 4.6 min (48 atoms, 9 k-points, 8 steps) to 19 min (120 atoms, 6 k-points, 6 steps) on 16 vCPUs, summing to 70 min.", "r²SCAN single point, 15 runs: from 11 s (24 atoms, 36 k-points) to 3.5 min (120 atoms, 6 k-points, cell with vacuum) on 16 vCPUs, summing to 12 min.", "r²SCAN single point with band energies, 5 runs: from 14 s (24 atoms, 36 k-points, bands at 1 k-point) to 35 min (120 atoms, 6 k-points, bands at 17 k-points, cell with vacuum) on 16 vCPUs (AMD EPYC), summing to 44 min.", "r²SCAN single point with band energies (24 atoms, 3×3×3 k-mesh, bands at 1 k-point): 37 s on 4 vCPUs (Intel Xeon).", "HSE06 single point, 4 runs: from 4.7 min (24 atoms, 36 k-points) to 19 min (48 atoms, 4 k-points, cell with vacuum) on 16 vCPUs, summing to 56 min.", "HSE06 single point (72 atoms, 4 k-points, cell with vacuum): 58 min on 32 vCPUs (Intel Xeon).", "Together these used 86 vCPU-hours.", "These runs were for 4 cuts of its faces together."]}}